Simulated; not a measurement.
{"formula": "NaZnVF6", "space_group": "P-31c", "property": "magnetocrystalline anisotropy and orbital moments", "method": {"name": "r²SCAN with spin–orbit coupling, in the projected form, by second variation", "program": "dft", "known_error": "Our tests hardly cover such a crystal, and so don't give its error. r²SCAN has no unique form for spins that can tilt. On 60 random magnets with small cells, in the DFT code but with older PAW data and coarser k-meshes, the spin–orbit part in its multicollinear form, which we trust less, differed from the projected form's by a median of 21%, and had the other sign for 6. In the projected form, second variation came within 10% of self-consistent runs for 56 of the 58 of those that had both."}, "notes": ["These values belong to the calculated collinear order, which may well not be the real one, and another order would have others.", "The anisotropy is for 0 K, and includes the dipolar energy. We haven't tested the orbital moments against measurements.", "The remaining notes are on the crystal's structure and ground state.", "In our tests on five chlorides and bromides, the gap in r²SCAN with a U was up to 1.5 eV too narrow. We have tested no fluoride, whose gap may be several eV too narrow.", "r²SCAN+U can choose the wrong magnetic order, or give one to a crystal that really has none."], "caution": "Some of these results are doubtful; see the notes after them.", "values": {"anisotropy_constant_MJ_per_m3": -0.18, "anisotropy_energy_meV_per_magnetic_atom": -0.13, "easy_plane_at_right_angles_to": "c", "direction_is_clear_of_the_known_error": null, "field_that_turns_it_out_of_the_plane_T": 2.3, "spin_magnetisation_T": 0.2, "orbital_moments_μB": {"spins along c": {"V": -0.024}, "spins along [1 −1 0]": {"V": -0.038}}}, "structure": {"cell": {"a": 5.263, "c": 9.563}, "sites": [["Na", "2b", 0, 0, 0], ["Zn", "2c", "1/3", "2/3", 0.25], ["V", "2d", "2/3", "1/3", 0.25], ["F", "12i", 0.0126, 0.3639, 0.6403]], "relaxed_in": "r²SCAN+U (U = 1 eV on V)", "starting_structure": "a calculated one from the Alexandria database"}, "ground_state": {"method": "r²SCAN+U", "program": "dft", "energy_above_hull_meV_per_atom": 20, "magnetic_order": "ferromagnetic", "kind_of_order_is_decided_in_this_method": false}, "notes_on_the_results": {"notes": ["These values may be far off, even in sign, since it is an insulator whose V has 2 of one spin's d orbitals, and none of the other's, over 80% full.", "Spin–orbit coupling is added to the collinear state by second variation. In r²SCAN the spin moments within atomic spheres are V 1.54 μB. This calculation leaves out the U, so its moments and gap differ from the ground state's. Without spin–orbit coupling, and on a rough k-mesh, the gap is about 1.2 eV.", "The spins come out lying in the plane at right angles to c. Along c they cost 0.131 meV per magnetic atom more, so K = −0.183 MJ/m³. In our tests on insulators semilocal functionals have missed by as much as this K, so which direction is easiest is in some doubt.", "In meV per magnetic atom, the energy along [1 −1 0] less that along c is made of −0.128 from spin–orbit coupling in second variation and −0.002 from the dipolar fields between the atoms (without a sample's shape). Half the change in each element's spin–orbit energy is Na +0.000, Zn +0.001, V −0.115, F −0.014. That splits what two elements cause together equally between them, and would add up to the first part if second order were exact.", "Orbital moments are means over a site's atoms, projected on orthogonalised (Löwdin) atomic orbitals, in second variation, and positive where parallel to the atom's spin.", "As a magnet it has no easy axis, and so no magnetic hardness.", "The dipolar part is summed over the spin density of the run without spin–orbit coupling. It leaves out each atom's field on itself, taking an atom to be all the points that lie nearest to it. With touching spheres as the atoms, it would be −0.005 meV per magnetic atom, in place of −0.002.", "In its projected form, r²SCAN sees the spin density only along the direction that is being tested, so a tilt of the spins away from that direction has no exchange field.", "The finest k-mesh has 384 points, with a smearing of 0.05 eV. The directions are compared by their free energies at that smearing. The PAW data and the cutoff, of 627 eV, are the defaults of the DFT code.", "The remaining notes are on the crystal's structure and ground state.", "The magnetic order is undecided, since the lowest states are too close to rank with confidence."]}, "run_times": {"this_property": ["r²SCAN single point (18 atoms, 48 k-points, spin-polarised): 18 s on 4 vCPUs (Intel Xeon).", "NumPy and SciPy, dipolar sum over the spin density: 20 s on 4 vCPUs (Intel Xeon).", "r²SCAN single point with force-theorem magnetic anisotropy, continued from the converged state (18 atoms, 48 k-points, 384-point k-mesh for the non-self-consistent bands, spin-polarised): 2.0 min on 4 vCPUs (Intel Xeon).", "Together these used 11 vCPU-minutes."]}}